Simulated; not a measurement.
{"formula": "Mg2PtZn6", "space_group": "C2/m", "property": "optical response and colour of a metal", "method": {"name": "r²SCAN", "program": "dft", "known_error": "In our tests on 21 metals, its reflectance near 633 nm missed the measured one by 4 percentage points in the median, but by 19 to 28 in copper, TiN and AuAl₂, and in an earlier test by 38 in VN."}, "notes": ["The spectrum is that of independent particles, without local fields or spin–orbit coupling. The free electrons' damping isn't calculated, but taken as 0.1 eV. The transitions between bands are smeared by 0.1 eV, and their lifetimes, which would smooth peaks and dips, are left out.", "A reflectance is a flat surface's at normal incidence, and the colour is that of its mirror reflection in daylight. They and ε are means over polarisations. The film is free-standing and has that mean ε, and the sunlight is AM1.5G. The sphere is far smaller than the wavelength, and a value for a range is a mean over photon energy.", "The lowest plasmon is taken as the first energy at which ε₁ rises through zero with an ε₂ under 2, or under 5 if that zero is sharp. The strongest peak of energy loss can lie far higher. Over 8 eV ε₁ often grazes zero, so the plasmon can be many eV wide, and another zero could have counted. Its energy hasn't been tested against measurement."], "caution": "The crystal's structure or ground state is in some doubt; see the notes after the results.", "structure": {"cell": {"a": 8.903, "b": 4.977, "c": 6.531, "beta": 99.58}, "sites": [["Mg", "4i", 0.3339, 0, 0.9137], ["Pt", "2a", 0, 0, 0], ["Zn", "4i", 0.1925, 0, 0.3846], ["Zn", "8j", 0.0737, 0.2512, 0.6874]], "relaxed_in": "r²SCAN", "starting_structure": "a calculated one from the Alexandria database"}, "values": {"unscreened_plasma_energy_of_free_electrons_eV": 5.59, "least_unscreened_plasma_energy_over_polarisations_eV": 4.67, "polarisation_of_plasmon_and_onset": "in the direction in which the crystal conducts best", "lowest_plasmon_eV": 12.35, "interband_onset_eV": null, "reflectance_percent": {"450 nm": 67, "550 nm": 67, "633 nm": 69, "650 nm": 69}, "permittivity_at_633_nm": {"ε1": -13, "ε2": 24}, "interband_ε2": {"0.5 eV": 94, "0.75 eV": 68, "1 eV": 54, "1.25 eV": 39, "1.5 eV": 30, "2 eV": 23, "3 eV": 12, "5 eV": 4.2}, "plasmonic_quality_−ε1/ε2_at_633_nm": 0.57, "colour_CIELAB": {"L*": 86, "a*": 0, "b*": 1, "C*": 1}, "sunlight_absorbed_by_an_opaque_piece_percent": 28, "daylight_through_a_10_nm_film_percent": 18, "width_of_hyperbolic_range_eV": 0.0, "absorption_of_a_small_sphere_in_water_um2_per_um3": {"400 to 700 nm": 13, "700 to 1350 nm": 3.2}, "mean_interband_ε2_from_800_to_2500_nm": 54}, "ground_state": {"method": "r²SCAN", "program": "dft", "energy_above_hull_meV_per_atom": 67, "magnetic_order": "none"}, "notes_on_the_results": {"notes": ["The free electrons' plasma energy is 5.59 eV (6.1 along b, 5.9 nearly perpendicular to the ab plane and 4.7 at 5° from a). The plasmon is given for light polarised in the direction in which the crystal conducts best. With the transitions between bands, the lowest plasmon lies at 12.35 eV, where that polarisation's ε₁ rises through zero and ε₂, with the free electrons' part, is 1.0.", "For light polarised in the direction in which the crystal conducts best, the ε₂ of the transitions between bands is already over 1 at 0.3 eV, the lowest energy that is looked at, so no onset is given. A clear window, in which it stays under 1 just above the plasmon, is looked for only where the plasmon lies under 5 eV.", "At 633 nm, depending on the polarisation, the reflectance runs from 67 to 71%, a contrast of 3 points by the unrounded values.", "The absorption of a small sphere of it in water has no strong, clear peak between 0.5 and 5 eV, but rises to 112 μm² per μm³ by 5 eV. The sphere's plasmon needs ε₁ near −3.5 and a small ε₂.", "The remaining notes are on the crystal's structure and ground state.", "Started from a learned potential's guess instead, DFT relaxes the crystal into another form, with space group C2/m and 15.78 Å³ per atom, which is 6 meV per atom lower, and which the energy above the hull doesn't count."]}, "run_times": {"this_property": ["r²SCAN single point with independent-particle optics (9 atoms, 480 k-points, 240-point k-mesh for the optics, 105 bands, k·p interpolation between the k-points): 38 s on 16 vCPUs (AMD EPYC)."]}}